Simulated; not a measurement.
{"formula": "NaBS2", "space_group": "R-3c", "property": "point defect", "of": {"defect": "interstitial S"}, "method": {"name": "r²SCAN supercell at one k-point, searched from several starting structures in PBEsol, corrected for its size, and set against HSE06's band edges", "program": "VASP 6.6.1, with our DFT code for the band edges and the permittivity, and pydefect 0.10.1 for the correction"}, "notes": ["Charges from +2 to −2 were calculated, in a supercell of 48 atoms whose images lie 10.0 Å apart. There, at one mean-value k-point, away from Γ, VASP relaxed 16 defect structures with PBEsol, and then, with r²SCAN, the best at each charge that the defect held. A relaxation stops, often at its first step in the second functional, once it is predicted to gain under 4 meV more in the first or 8 meV in the second, and that gain is counted. One that runs out of steps may have up to 50 meV left. The size correction (after Kumagai and Oba) uses a static permittivity of 7.4 to 9.5 by axis.", "The remaining notes are on the crystal's structure and ground state.", "The gap in r²SCAN is typically 20 to 30% too narrow, by our tests."], "caution": "Some of these results are doubtful; see the notes after them.", "values": {"host_band_gap_eV": 3.5, "stable_charges": [2, 1, 0, -2], "transition_levels": [{"charges": "+2/+1", "above_valence_band_eV": 0.34, "below_conduction_band_eV": 3.16}, {"charges": "+1/0", "above_valence_band_eV": 0.54, "below_conduction_band_eV": 2.95}, {"charges": "0/-2", "above_valence_band_eV": 1.98, "below_conduction_band_eV": 1.52}], "formation_energy_with_fermi_level_at_valence_band_top_eV": {"+2": -0.04, "+1": 0.3, "0": 0.84, "-2": 4.8}, "formation_energy_with_fermi_level_in_mid_gap_eV": 0.84, "growth_for_these_energies": {"favours_the_defect": "most", "chemical_potentials_from_elements_at_0_K_eV": {"S": -0.07}, "in_equilibrium_with": ["solid Na₃BS₃ from the Materials Project", "solid Na₃B₅S₉ from the Materials Project", "solid Na₂B₂S₅ from the Materials Project"]}, "opposite_growth": {"chemical_potentials_from_elements_at_0_K_eV": {"S": -0.78}, "in_equilibrium_with": ["solid Na₃BS₃ from the Materials Project", "solid Na₃B₅S₉ from the Materials Project", "solid Na₄B₉S₉ (structure by analogy)"], "adds_to_formation_energy_eV": 0.71}, "unpaired_electrons": {"+2": 0, "+1": 1, "0": 0, "-2": 0}}, "structure": {"cell": {"a": 15.09, "c": 7.475}, "sites": [["Na", "18e", 0.4624, 0, 0.25], ["B", "18e", 0.1182, 0, 0.25], ["S", "18e", 0.2354, 0, 0.25], ["S", "18e", 0.8764, 0, 0.25]], "relaxed_in": "r²SCAN", "starting_structure": "a measured one from the Crystallography Open Database"}, "ground_state": {"method": "r²SCAN", "program": "our DFT code", "energy_above_hull_meV_per_atom": 3, "magnetic_order": "none"}, "notes_on_the_results": {"notes": ["Aligned by the mean electrostatic potential, HSE06's valence-band top lies 0.42 eV below r²SCAN's, and its conduction-band bottom 0.21 eV above r²SCAN's, whose gap is 2.87 eV with the supercell's settings. Unless it is said below, a deep level stays put while those edges move, so its depth changes by that edge's shift.", "The level (0/−2) takes more than one electron at once (negative U), and there the charge −1 lies 0.48 eV higher with its hole self-trapped (and its self-interaction taken out).", "At a charge of −2, it has 3 B at 1.97 to 2.02 Å, and one S atom has moved 1.2 Å away from it. At a charge of 0, it has 1 S at 2.02 Å. At a charge of +1, with one unpaired electron and 79% of the atoms' spin on two S, it has 1 S at 2.00 Å, and one S atom has moved 0.7 Å away from it. At a charge of +2, it has 2 S at 2.04 to 2.13 Å, and one S atom has moved 0.9 Å off its site.", "These energies put the crystal 3 meV per atom above its competing phases of other formulas, which is within the functional's error, so it is taken as level with them, which narrows the chemical potentials' range or fixes them. From its element at 0 K, whatever else that would form, it costs 0.07 eV less.", "The following capture's numbers are only for information, and aren't settled, since one of its two states is never stable. At a charge of −1 the defect can capture an electron from the conduction-band bottom, which frees 2.00 eV. The atoms then move, by 8.6 amu^½ Å in mass-weighted distance, and give 1.16 eV to phonons, so the emission peaks at 0.84 eV. Of that relaxation, 0.32 eV is the correction for the cell's size, mostly for the ions' polarisation beyond it. The motion and its forces are only those within the cell. By the forces that set off that motion, the phonons' mean energy is 44 meV, and so the Huang–Rhys factor is 27. That makes the band 0.53 eV wide at half its height in the cold, and 0.64 eV at 300 K. The two states' parabolas cross 0.15 eV up, which is the classical barrier to capture without light. Any error in HSE06's gap passes into these energies. This capture is at the level (−1/−2), 1.50 eV above the valence-band top and 2.00 eV below the conduction-band bottom. That isn't among the levels above, since the state at a charge of −1 misses being stable by 0.48 eV where it comes nearest. In that state the hole traps itself. It is shared by two S, which close from 2.70 to 2.51 Å and hold 35% of its orbital each. A bond breaks between one B and one S, which part from 2.02 to 2.79 Å.", "With the Fermi level at the valence-band top, the formation energy is 3.31 eV at a charge of −1. By these runs that charge is never stable.", "With the Fermi level less than 0.02 eV above the valence-band top, or less than 1.09 eV below the conduction-band bottom, its energy is below zero, so it would form until it had pushed the Fermi level back.", "The level (+2/+1) lies inside r²SCAN's own valence band, and would leave the gap if it moved with that edge to HSE06's. The charge +1 is stable by only 0.10 eV, which is within this method's error, so it may not be stable at all. Each charge's spin was chosen at a k-point that splits degenerate levels, and in PBEsol unless another came close there, so a higher one may be the true one. Only its likeliest places were calculated, so a lower one may have been missed. Only the nearest neighbours are listed, so longer bonds may be left out. HSE06 often makes so wide a gap too narrow, by a few tenths of an eV or, in the widest, by over 2 eV, so levels may lie further from one edge or both than is given, and one just inside the true gap may be missed. The edges' error also passes into the formation energies of charged states, and of those with a shallow or localised carrier."], "on_the_method": {"known_error": "This sort of defect wasn't checked systematically, but donors' levels deeper than 0.1 eV were 0.4 eV from measured ones on average, and anion vacancies' 0.6 eV; formation energies were 0.5 eV off for Schottky and Frenkel pairs, nearly all in halides, and a like calculation of neutral oxygen vacancies was 0.8 eV off."}}, "run_times": {"this_property": ["Our DFT code, r²SCAN single point (24 atoms, 3×3×3 k-mesh): 10 s on 4 vCPUs (Intel Xeon).", "Our DFT code, HSE06 single point with band energies (24 atoms, 3×3×3 k-mesh, bands at 2 k-points): 94 s on 16 vCPUs (Intel Xeon).", "Our DFT code, r²SCAN single point with band energies (24 atoms, 54 k-points, bands at 4 k-points): 15 s on 4 vCPUs (Intel Xeon).", "Our DFT code, r²SCAN DFPT Γ-point phonons, permittivity and Born charges with their ground state (24 atoms, 32 k-points, further k-points of its own for the field's response): 1.8 min on 16 vCPUs (Intel Xeon).", "pydefect, finite-size charge corrections, 24 runs: 3 to 7 s each on 4 vCPUs (AMD EPYC), summing to 87 s.", "Its runs, timed or not, include those on the perfect crystal, and any on an element, but not those behind its hull of competing phases."]}}